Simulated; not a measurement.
{"formula": "CsGdSiS4", "space_group": "P2_12_12_1", "property": "Raman spectrum", "method": {"name": "harmonic modes at Γ, from force constants by displacements in r²SCAN+rVV10, and Born charges and Raman tensors by perturbation theory in PBEsol, with Placzek's formula for a powder's areas at 532 nm and 300 K, off resonance", "program": "The DFT code, with our own scripts for the modes, their symmetries and their areas", "known_error": "In our tests on 11 magnets with a gap, ten of them with a U, half of 62 measured Raman lines were met within 1.2%, and nine in ten within 3.8%."}, "notes": ["Strongest means of largest area. Widths aren't calculated, and a narrow line may stand taller.", "At third order the DFT code takes a magnet only in a GGA without a U, whose gap is usually far too narrow, and the response may then be several times too large. So the lines' areas, the permittivity and any longitudinal frequency are unsettled, and nothing that rests on them counts as a value.", "Only a few kinds of bond are examined in naming a mode's motion, so it may also stretch others.", "Scattering by magnons is left out.", "The remaining notes are on the crystal's structure and ground state.", "The gap in r²SCAN+rVV10 is typically 20 to 30% too narrow, by our tests.", "r²SCAN+rVV10 can choose the wrong magnetic order, or give one to a crystal that really has none."], "caution": "Some of these results are doubtful; see the notes after them.", "values": {"lines_allowed_by_symmetry": 81, "strongest_line_cm-1": null, "strongest_line_percent_of_area": null, "strongest_line_efficiency_1e-9_per_cm_per_sr": null, "total_efficiency_1e-9_per_cm_per_sr": null, "lines": [{"frequency_cm-1": 20, "symmetry": "B1", "area_percent_of_strongest": null, "kinetic_energy_and_motion": "Gd 52%, S 39%"}, {"frequency_cm-1": 25, "symmetry": "A", "area_percent_of_strongest": null, "kinetic_energy_and_motion": "Gd 47%, S 33%"}, {"frequency_cm-1": 31, "symmetry": "A", "area_percent_of_strongest": null, "kinetic_energy_and_motion": "Cs 99%"}, {"frequency_cm-1": 38, "symmetry": "B3", "area_percent_of_strongest": null, "kinetic_energy_and_motion": "Cs 69%, Gd 18%"}, {"frequency_cm-1": 40, "symmetry": "B2", "area_percent_of_strongest": null, "kinetic_energy_and_motion": "Cs 99%"}, {"frequency_cm-1": 41, "symmetry": "B1", "area_percent_of_strongest": null, "kinetic_energy_and_motion": "Cs 99%"}, {"frequency_cm-1": 43, "symmetry": "B1", "area_percent_of_strongest": null, "kinetic_energy_and_motion": "Cs 91%"}, {"frequency_cm-1": 50, "symmetry": "B3", "area_percent_of_strongest": null, "kinetic_energy_and_motion": "Gd 49%, S 30%, Cs 15%"}, {"frequency_cm-1": 55, "symmetry": "B3", "area_percent_of_strongest": null, "kinetic_energy_and_motion": "Cs 80%"}, {"frequency_cm-1": 55, "symmetry": "B2", "area_percent_of_strongest": null, "kinetic_energy_and_motion": "Cs 63%, Gd 25%"}, {"frequency_cm-1": 58, "symmetry": "A", "area_percent_of_strongest": null, "kinetic_energy_and_motion": "Cs 79%"}, {"frequency_cm-1": 66, "symmetry": "A", "area_percent_of_strongest": null, "kinetic_energy_and_motion": "Cs 93%"}, {"frequency_cm-1": 70, "symmetry": "B3", "area_percent_of_strongest": null, "kinetic_energy_and_motion": "Cs 94%"}, {"frequency_cm-1": 80, "symmetry": "B2", "area_percent_of_strongest": null, "kinetic_energy_and_motion": "Cs 44%, Gd 41%"}, {"frequency_cm-1": 82, "symmetry": "A", "area_percent_of_strongest": null, "kinetic_energy_and_motion": "Gd 80%, S 17%"}, {"frequency_cm-1": 84, "symmetry": "B2", "area_percent_of_strongest": null, "kinetic_energy_and_motion": "Cs 49%, Gd 43%"}, {"frequency_cm-1": 86, "symmetry": "B1", "area_percent_of_strongest": null, "kinetic_energy_and_motion": "Cs 62%, Gd 26%"}, {"frequency_cm-1": 88, "symmetry": "A", "area_percent_of_strongest": null, "kinetic_energy_and_motion": "Gd 73%, S 21%"}, {"frequency_cm-1": 88, "symmetry": "B2", "area_percent_of_strongest": null, "kinetic_energy_and_motion": "Gd 70%, S 20%"}, {"frequency_cm-1": 88, "symmetry": "B1", "area_percent_of_strongest": null, "kinetic_energy_and_motion": "Gd 83%"}, {"frequency_cm-1": 88, "symmetry": "B3", "area_percent_of_strongest": null, "kinetic_energy_and_motion": "Gd 86%"}, {"frequency_cm-1": 101, "symmetry": "B2", "area_percent_of_strongest": null, "kinetic_energy_and_motion": "S 67%, Gd 24%; stretches Gd–S"}, {"frequency_cm-1": 101, "symmetry": "A", "area_percent_of_strongest": null, "kinetic_energy_and_motion": "S 66%, Gd 24%; stretches Gd–S"}, {"frequency_cm-1": 126, "symmetry": "B3", "area_percent_of_strongest": null, "kinetic_energy_and_motion": "S 67%, Si 21%; shifts SiS₄ groups"}, {"frequency_cm-1": 126, "symmetry": "B1", "area_percent_of_strongest": null, "kinetic_energy_and_motion": "S 67%, Si 22%; shifts SiS₄ groups"}, {"frequency_cm-1": 135, "symmetry": "B2", "area_percent_of_strongest": null, "kinetic_energy_and_motion": "S 81%"}, {"frequency_cm-1": 135, "symmetry": "A", "area_percent_of_strongest": null, "kinetic_energy_and_motion": "S 82%"}, {"frequency_cm-1": 145, "symmetry": "A", "area_percent_of_strongest": null, "kinetic_energy_and_motion": "S 73%, Gd 17%; stretches Gd–S"}, {"frequency_cm-1": 146, "symmetry": "B2", "area_percent_of_strongest": null, "kinetic_energy_and_motion": "S 74%, Gd 17%"}, {"frequency_cm-1": 147, "symmetry": "B1", "area_percent_of_strongest": null, "kinetic_energy_and_motion": "S 64%, Gd 26%"}, {"frequency_cm-1": 147, "symmetry": "B3", "area_percent_of_strongest": null, "kinetic_energy_and_motion": "S 79%, Gd 16%; turns SiS₄ groups"}, {"frequency_cm-1": 151, "symmetry": "B1", "area_percent_of_strongest": null, "kinetic_energy_and_motion": "S 70%, Gd 17%"}, {"frequency_cm-1": 151, "symmetry": "B3", "area_percent_of_strongest": null, "kinetic_energy_and_motion": "S 78%, Gd 17%; stretches Gd–S"}, {"frequency_cm-1": 153, "symmetry": "B1", "area_percent_of_strongest": null, "kinetic_energy_and_motion": "S 84%; turns SiS₄ groups"}, {"frequency_cm-1": 154, "symmetry": "A", "area_percent_of_strongest": null, "kinetic_energy_and_motion": "S 72%, Si 19%"}, {"frequency_cm-1": 154, "symmetry": "B2", "area_percent_of_strongest": null, "kinetic_energy_and_motion": "S 73%, Si 18%"}, {"frequency_cm-1": 156, "symmetry": "B3", "area_percent_of_strongest": null, "kinetic_energy_and_motion": "S 74%; turns SiS₄ groups"}, {"frequency_cm-1": 166, "symmetry": "B1", "area_percent_of_strongest": null, "kinetic_energy_and_motion": "S 57%, Gd 28%; stretches Gd–S"}, {"frequency_cm-1": 171, "symmetry": "B3", "area_percent_of_strongest": null, "kinetic_energy_and_motion": "S 46%, Gd 30%, Si 24%"}, {"frequency_cm-1": 173, "symmetry": "A", "area_percent_of_strongest": null, "kinetic_energy_and_motion": "S 72%, Gd 17%; stretches Gd–S"}, {"frequency_cm-1": 174, "symmetry": "B2", "area_percent_of_strongest": null, "kinetic_energy_and_motion": "S 71%, Gd 17%; stretches Gd–S"}, {"frequency_cm-1": 185, "symmetry": "A", "area_percent_of_strongest": null, "kinetic_energy_and_motion": "S 88%; turns SiS₄ groups"}, {"frequency_cm-1": 186, "symmetry": "B2", "area_percent_of_strongest": null, "kinetic_energy_and_motion": "S 89%; turns SiS₄ groups"}, {"frequency_cm-1": 189, "symmetry": "B3", "area_percent_of_strongest": null, "kinetic_energy_and_motion": "S 99%; turns SiS₄ groups"}, {"frequency_cm-1": 189, "symmetry": "B1", "area_percent_of_strongest": null, "kinetic_energy_and_motion": "S 99%; turns SiS₄ groups"}, {"frequency_cm-1": 204, "symmetry": "A", "area_percent_of_strongest": null, "kinetic_energy_and_motion": "S 94%; bends SiS₄ groups"}, {"frequency_cm-1": 205, "symmetry": "B2", "area_percent_of_strongest": null, "kinetic_energy_and_motion": "S 94%; bends SiS₄ groups"}, {"frequency_cm-1": 221, "symmetry": "B1", "area_percent_of_strongest": null, "kinetic_energy_and_motion": "S 96%; bends SiS₄ groups"}, {"frequency_cm-1": 221, "symmetry": "B3", "area_percent_of_strongest": null, "kinetic_energy_and_motion": "S 96%; bends SiS₄ groups"}, {"frequency_cm-1": 227, "symmetry": "A", "area_percent_of_strongest": null, "kinetic_energy_and_motion": "S 90%; bends SiS₄ groups"}, {"frequency_cm-1": 227, "symmetry": "B2", "area_percent_of_strongest": null, "kinetic_energy_and_motion": "S 90%; bends SiS₄ groups"}, {"frequency_cm-1": 238, "symmetry": "B3", "area_percent_of_strongest": null, "kinetic_energy_and_motion": "S 89%; bends SiS₄ groups"}, {"frequency_cm-1": 239, "symmetry": "B1", "area_percent_of_strongest": null, "kinetic_energy_and_motion": "S 89%; bends SiS₄ groups"}, {"frequency_cm-1": 249, "symmetry": "A", "area_percent_of_strongest": null, "kinetic_energy_and_motion": "S 93%; bends SiS₄ groups"}, {"frequency_cm-1": 249, "symmetry": "B2", "area_percent_of_strongest": null, "kinetic_energy_and_motion": "S 93%; bends SiS₄ groups"}, {"frequency_cm-1": 261, "symmetry": "B1", "area_percent_of_strongest": null, "kinetic_energy_and_motion": "S 91%; bends SiS₄ groups"}, {"frequency_cm-1": 265, "symmetry": "B3", "area_percent_of_strongest": null, "kinetic_energy_and_motion": "S 93%; bends SiS₄ groups"}, {"frequency_cm-1": 272, "symmetry": "A", "area_percent_of_strongest": null, "kinetic_energy_and_motion": "S 90%; bends SiS₄ groups"}, {"frequency_cm-1": 273, "symmetry": "B2", "area_percent_of_strongest": null, "kinetic_energy_and_motion": "S 90%; bends SiS₄ groups"}, {"frequency_cm-1": 275, "symmetry": "B1", "area_percent_of_strongest": null, "kinetic_energy_and_motion": "S 90%; bends SiS₄ groups"}, {"frequency_cm-1": 275, "symmetry": "B3", "area_percent_of_strongest": null, "kinetic_energy_and_motion": "S 89%; bends SiS₄ groups"}, {"frequency_cm-1": 290, "symmetry": "A", "area_percent_of_strongest": null, "kinetic_energy_and_motion": "S 90%; bends SiS₄ groups"}, {"frequency_cm-1": 291, "symmetry": "B2", "area_percent_of_strongest": null, "kinetic_energy_and_motion": "S 90%; bends SiS₄ groups"}, {"frequency_cm-1": 294, "symmetry": "B1", "area_percent_of_strongest": null, "kinetic_energy_and_motion": "S 88%; bends SiS₄ groups"}, {"frequency_cm-1": 297, "symmetry": "B3", "area_percent_of_strongest": null, "kinetic_energy_and_motion": "S 89%; bends SiS₄ groups"}, {"frequency_cm-1": 405, "symmetry": "A", "area_percent_of_strongest": null, "kinetic_energy_and_motion": "S 100%; stretches Si–S symmetrically"}, {"frequency_cm-1": 405, "symmetry": "B2", "area_percent_of_strongest": null, "kinetic_energy_and_motion": "S 100%; stretches Si–S symmetrically"}, {"frequency_cm-1": 407, "symmetry": "B1", "area_percent_of_strongest": null, "kinetic_energy_and_motion": "S 100%; stretches Si–S symmetrically"}, {"frequency_cm-1": 407, "symmetry": "B3", "area_percent_of_strongest": null, "kinetic_energy_and_motion": "S 100%; stretches Si–S symmetrically"}, {"frequency_cm-1": 500, "symmetry": "A", "area_percent_of_strongest": null, "kinetic_energy_and_motion": "Si 61%, S 39%; stretches Si–S antisymmetrically"}, {"frequency_cm-1": 500, "symmetry": "B2", "area_percent_of_strongest": null, "kinetic_energy_and_motion": "Si 61%, S 39%; stretches Si–S antisymmetrically"}, {"frequency_cm-1": 503, "symmetry": "B1", "area_percent_of_strongest": null, "kinetic_energy_and_motion": "Si 61%, S 39%; stretches Si–S antisymmetrically"}, {"frequency_cm-1": 503, "symmetry": "B3", "area_percent_of_strongest": null, "kinetic_energy_and_motion": "Si 61%, S 39%; stretches Si–S antisymmetrically"}, {"frequency_cm-1": 533, "symmetry": "A", "area_percent_of_strongest": null, "kinetic_energy_and_motion": "Si 63%, S 36%; stretches Si–S antisymmetrically"}, {"frequency_cm-1": 533, "symmetry": "B2", "area_percent_of_strongest": null, "kinetic_energy_and_motion": "Si 63%, S 36%; stretches Si–S antisymmetrically"}, {"frequency_cm-1": 540, "symmetry": "B1", "area_percent_of_strongest": null, "kinetic_energy_and_motion": "Si 62%, S 37%; stretches Si–S antisymmetrically"}, {"frequency_cm-1": 544, "symmetry": "B3", "area_percent_of_strongest": null, "kinetic_energy_and_motion": "Si 63%, S 36%; stretches Si–S antisymmetrically"}, {"frequency_cm-1": 561, "symmetry": "A", "area_percent_of_strongest": null, "kinetic_energy_and_motion": "Si 66%, S 34%; stretches Si–S antisymmetrically"}, {"frequency_cm-1": 563, "symmetry": "B1", "area_percent_of_strongest": null, "kinetic_energy_and_motion": "Si 66%, S 34%; stretches Si–S antisymmetrically"}, {"frequency_cm-1": 566, "symmetry": "B2", "area_percent_of_strongest": null, "kinetic_energy_and_motion": "Si 66%, S 34%; stretches Si–S antisymmetrically"}, {"frequency_cm-1": 569, "symmetry": "B3", "area_percent_of_strongest": null, "kinetic_energy_and_motion": "Si 64%, S 36%; stretches Si–S antisymmetrically"}], "optical_modes_by_where_symmetry_allows_them": {"Raman": "21A", "Raman and infrared": "20B1 + 20B2 + 20B3"}, "mean_electronic_permittivity_in_PBEsol": null}, "structure": {"cell": {"a": 6.348, "b": 6.689, "c": 17.59}, "sites": [["Cs", "4a", -0.0025, 0.01, 0.032], ["Gd", "4a", 0.2076, 0.5178, 0.7279], ["Si", "4a", 0.2106, 0.0193, 0.3343], ["S", "4a", 0.0531, 0.515, 0.0939], ["S", "4a", 0.0682, 0.748, 0.8553], ["S", "4a", 0.1052, 0.2457, 0.8465], ["S", "4a", 0.1134, 0.0696, 0.2205]], "relaxed_in": "r²SCAN+rVV10", "starting_structure": "a measured one from the Crystallography Open Database"}, "ground_state": {"method": "r²SCAN+rVV10", "program": "dft", "energy_above_hull_meV_per_atom": 0, "magnetic_order": "antiferromagnetic", "kind_of_order_is_decided_in_this_method": false}, "notes_on_the_results": {"notes": ["Its lines under 50 cm⁻¹ aren't counted among the strongest, in the shares or in the efficiencies. They lie close to the laser's own line, and their areas go nearly as the inverse square of an unsure frequency. As calculated, and in percent of the strongest line above 50 cm⁻¹, those areas are under 1 at 20, under 1 at 25, 4 at 31, under 1 at 38, 2 at 40, under 1 at 41 and under 1 at 43 cm⁻¹.", "By the unsettled areas, the line of largest area above 50 cm⁻¹, at 405 cm⁻¹ and of symmetry A, has an efficiency of 442 × 10⁻⁹ per cm and steradian, and 31% of the area of all the transverse lines above 50 cm⁻¹. Together, they have 1427 × 10⁻⁹ per cm and steradian.", "In the vibration at 405 cm⁻¹, with the largest move of an atom taken as 0.1 Å, the first-order changes of length include +0.09 to +0.11 Å for Si–S (2.10 to 2.13 Å long, and changing most at 2.13), −0.05 to +0.02 Å for Gd–S (2.79 to 2.99 Å long, and changing most at 2.84) and −0.10 to +0.03 Å for Cs–S (3.42 to 3.79 Å long, and changing most at 3.42).", "For the three strongest lines above 50 cm⁻¹ by the unsettled areas, the sites with at least 15% of the kinetic energy are: S4 (27%), S3 (26%), S1 (24%) and S2 (23%) in the A line at 405 cm⁻¹; S4 (31%), S1 (26%) and S2 (22%) in the A line at 249 cm⁻¹; S2 (23%), S4 (21%) and Si (19%) in the A line at 154 cm⁻¹. An element's sites are numbered in the structure's order.", "With a least direct gap of only 1.81 eV in PBEsol, the Raman strengths are rough, and in our test a gap of 1.2 eV gave ZnO the wrong strongest line. They grow fast as a gap narrows, so any error in the gap shows in them, and a laser of 2.33 eV that is near the real gap, or above it, gives other strengths, by resonance.", "Polar modes are given at their transverse frequencies, with only the Raman area that is scattered within about 15 cm⁻¹ of those. Their longitudinal and oblique waves scatter at other frequencies, up to 583 cm⁻¹, and are left out of the lines, the total and the shares.", "A separate calculation of its harmonic spectrum, by frozen waves, found no imaginary mode at its own wavevectors.", "The remaining notes are on the crystal's structure and ground state.", "Learned potentials relaxed some other structures of this formula and put them higher, and DFT didn't calculate them, so one may still be lower.", "The magnetic order is undecided, since the lowest states are too close to rank with confidence.", "The gap depends on the order: in r²SCAN+rVV10 and on the same k-points, another state, with a net moment of 3.5 μB per formula unit, has a gap that is 0.07 eV narrower."]}, "run_times": {"this_property": ["r²SCAN+rVV10 finite-difference Γ-point phonons with their ground state (28 atoms, 12 k-points, spin-polarised): 20 min on 16 vCPUs (AMD EPYC).", "PBEsol single point, 2 runs (28 atoms, 12 k-points, spin-polarised): 38 to 71 s each on 4 vCPUs.", "PBEsol single point (28 atoms, 60 k-points, spin-polarised): 46 s on 16 vCPUs (Intel Xeon).", "PBEsol DFPT Raman tensors and χ⁽²⁾ with their ground state (28 atoms, 32 k-points, 256-point k-mesh for the field's response in a reduced basis, spin-polarised): 2.5 h on 32 vCPUs (Intel Xeon).", "PBEsol DFPT permittivity and Born charges with their ground state (28 atoms, 12 k-points, further k-points of its own for the field's response, spin-polarised): 4.7 min on 16 vCPUs (Intel Xeon).", "PBEsol single point with band energies, 2 runs (28 atoms, 60 k-points, spin-polarised): 78 s (bands at 22 k-points) and 1.9 min (bands at 42 k-points) on 16 vCPUs.", "Together these used 89 vCPU-hours."]}}